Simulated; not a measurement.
{"formula": "Cu2In2SeS3", "space_group": "C2", "property": "point defect", "of": {"defect": "Cu vacancy"}, "method": {"name": "HSE06 supercell at one k-point, with the atoms held where r²SCAN left them after a search in PBEsol, and corrected for its size", "program": "VASP 6.6.1, with our DFT code for the band gap and the permittivities, and pydefect 0.10.1 for the correction", "known_error": "This sort of defect wasn't checked systematically, but donors' levels deeper than 0.1 eV were 0.3 eV from measured ones on average, and anion vacancies' 0.5 eV."}, "notes": ["A shallow level's depth isn't the hybrid's own, since the model takes its mass and permittivity from the study in r²SCAN.", "The remaining notes are on the crystal's structure and ground state.", "r²SCAN puts Cu's and Ag's filled d levels too high, so such a compound's gap is typically 0.6 to 1.1 eV too narrow, and can close."], "caution": "Some of these results are doubtful; see the notes after them.", "values": {"host_band_gap_eV": 1.09, "stable_charges": [0, -1], "transition_levels": [{"charges": "0/-1", "above_valence_band_eV": 0.05, "below_conduction_band_eV": 1.04, "kind": "shallow acceptor"}]}, "structure": {"cell": {"a": 12.565, "b": 5.593, "c": 5.586, "beta": 116.28}, "sites": [["Cu", "4c", 0.1324, 0, 0.3984], ["In", "4c", 0.1263, 0.4805, 0.8717], ["Se", "2a", 0, 0.7727, 0], ["S", "2b", 0, 0.2086, 0.5], ["S", "4c", 0.25, 0.7368, 0.7243]], "relaxed_in": "r²SCAN", "starting_structure": "a calculated one from the Open Quantum Materials Database"}, "ground_state": {"method": "r²SCAN", "program": "our DFT code", "energy_above_hull_meV_per_atom": 3, "magnetic_order": "none"}, "notes_on_the_results": {"notes": ["Charges from +1 to −1 were calculated, in a supercell of 48 atoms whose images lie 10.5 Å apart. There, at one mean-value k-point, away from Γ, VASP relaxed six defect structures with PBEsol, and then, with r²SCAN, the best at each charge that the defect held. A relaxation stops, often at its first step in the second functional, once it is predicted to gain under 4 meV more in the first or 8 meV in the second, and that gain is counted. One that runs out of steps may have up to 50 meV left. The size correction (after Kumagai and Oba) uses a static permittivity of 11.1 to 11.9 by axis, from our DFT code's perturbation theory with r²SCAN. That functional gives this crystal a direct gap of only 0.29 eV, so the permittivity is a rough one, from a coarse k-mesh that avoids the points of high symmetry.", "VASP then ran HSE06 on two of the defect's structures and on the perfect cell, with the atoms held. Those are the states that were stable in r²SCAN or might become so, and the hybrid hasn't tested any other charge. The valence-band top is the perfect cell's highest level, moved by r²SCAN's step from its k-point to the true top, and the gap of 1.1 eV is HSE06's by our DFT code.", "As the Fermi level rises through the gap, the defect's charge goes from 0 to −1. (0/−1) is shallow: no deeper state of its hole was found, and a hydrogen-like model with a calculated band mass of 0.47 free-electron masses binds it by roughly 0.047 eV. No positive state was found to be stable in the gap.", "Counting from the valence-band top, the study from r²SCAN's energies, in the same gap, has (0/−1) shallow, about 0.047 eV from the valence-band top by a hydrogen-like model.", "At a charge of −1, its 3 nearest S (at first 2.30 Å away) move by under 0.05 Å on average, and its nearest Se (at first 2.46 Å away) moves about 0.1 Å inwards.", "In HSE06 some of the charge is in a band at a charge of 0, so that state is left out.", "These further numbers aren't settled. A state at a charge of 0 isn't counted, since some of the charge is in a band. If it is counted, then by HSE06's own states, at 0 and −1, (0/−1) lies 0.14 eV above the valence-band top. The energy of so spread a hole depends on the cell. At its one k-point, the perfect crystal's highest filled level lies 0.08 eV below the valence-band top, and the hole gains up to 0.12 eV by exchange with itself."]}, "run_times": {"this_property": ["Our DFT code, r²SCAN single point (8 atoms, 48 k-points): 8 s on 4 vCPUs (AMD EPYC).", "Our DFT code, HSE06 single point (8 atoms, 100 k-points): 77 s on 16 vCPUs (AMD EPYC).", "Our DFT code, r²SCAN single point with band energies (8 atoms, 135 k-points, bands at 4 k-points): 17 s on 4 vCPUs (AMD EPYC).", "Our DFT code, r²SCAN DFPT permittivity and Born charges with their ground state (8 atoms, 48 k-points): 1.9 min on 16 vCPUs (AMD EPYC).", "Our DFT code, r²SCAN DFPT Γ-point phonons with their ground state (8 atoms, 48 k-points): 12 min on 16 vCPUs (AMD EPYC).", "pydefect, finite-size charge corrections, 6 runs: 1 to 2 s each on 4 vCPUs (AMD EPYC), summing to 10 s.", "Its runs, timed or not, include those on the perfect crystal, and the semilocal search for the defect's structures."]}}